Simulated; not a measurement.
{"material": "amorphous La₂Si₂O₇", "defect": "interstitial Cu", "method": "These results are calculated by density functional theory, in the hybrid HSE06 unless a key names another functional. The film is modelled by 6 periodic cells, with no surface, which were chosen from 8 for a low energy, a wide gap and few dangling bonds. First the learned potential PET-MAD-S 1.6 quenched them from the melt at about 70 K/ps, with springs to keep hot anions from pairing. r²SCAN then aged each by keeping whichever of over 100 local disturbances lowered it, and r²SCAN+rVV10 relaxed it to zero stress. Plain r²SCAN then relaxed its atoms once more. Each site is a random hollow of a cell. The film only relaxes about the defect, and isn't melted or annealed with it, so an impurity that was there during growth may be bonded otherwise. The search can move the defect by a bond or more, and to another place at each charge. Our plane-wave PAW DFT code relaxed each charge at fixed volume and spin, first in r²SCAN (500 eV) from distorted starts and from the neighbouring charges' structures, and then in HSE06 (450 eV) from the best of those, and at some sites also from the bond that two holes make in the cell with nothing added, at Γ. Spin–orbit coupling and zero-point motion are left out. Charged cells have Kumagai and Oba's correction, and vertical levels that of Gake et al., both in our own code, with the film's dielectric constants from perturbation theory in r²SCAN, at Γ in one to three of its cells. A carrier that is trapped away from the defect gets a point charge of its own, even in a neutral cell. Where such a neutral has one pair and no spin, the defect's point charge is shifted by the dipole of the ions' moves. With a distant carrier the correction is rough, and can be off by more than the error stated below.", "known_error": "In our tests, mostly on vacancies, H and main-group guests in oxides and nitrides, a site's thermodynamic level in HSE06 moved by 0.05 eV in VASP at the same structures (root mean square), by 0.2 in a cell four times as large, and by 0.2 with 60% more starts, which moved a mean of six sites by 0.1. Most hardly moved, and a few by 1 eV or more. Those starts moved HSE06's vertical levels by 0.4 eV, and formation energies in both HSE06 and r²SCAN by 0.2, apart from two sites in Si₃N₄. Where we compared them, HSE06's gaps of such cells lay from about 1.5 eV under measured ones (SiO₂ and AlN) to about 1 over (Nb₂O₅), so whether a level near an edge is in a real film's gap isn't settled.", "check_against_measurements": "In HSE06, eleven vertical levels in amorphous oxides were 0.9 eV from measured absorption, photoemission and detrapping energies (root mean square), which misses our bar of 0.6, though an absorption also has the attraction that these leave out. The error in a change was 1.2 eV, against 2.1 for predicting none. HSE06's thermodynamic levels in two silicate glasses failed against redox potentials in melts: under 80% of pairs were in order, and changes were worse than predicting none. A melt compensates each charge and these cells don't, and the errors follow the defect's charge, by about 1 eV for each unit.", "definitions": "A level is the Fermi level at which two relaxed charges are equal in energy, whatever barrier lies between them. A vertical level keeps the atoms of its first charge, and has no attraction between electron and hole. Each method's edges are its own highest filled and lowest empty levels of the same cell with nothing added. They can be tail states, and they and the film's own traps can lie on the miscoordinated atoms that a fast quench leaves. U is the level at which a charge gains an electron less that at which it loses one. It is given only at sites where every carrier is on or beside the defect, and the spin on the Cu changes in both steps with no bond between anions made or broken, so its mean needn't be the difference of the mean levels. A carrier counts as spread if under about half of it lies in a sphere of 15 atoms' volume. So small a cell can't hold a shallow, hydrogen-like state. A state with no unpaired electron is spin-restricted. Some vertical levels' final states were also tried with two unpaired electrons, of parallel or opposed spins, and the lowest that is on or beside the defect counts. Each method has its own state of each charge, which is the lowest that it found before any correction, except that one with a spread carrier has to be 0.7 eV lower to count, and one with a carrier trapped elsewhere 0.5 eV. Charges that weren't tried can be lower, as the film itself can trap further carriers. A bond is any contact within 0.45 Å of the covalent radii's sum that no third atom bridges at over 80°. But two cations, or two anions, that have two N or O neighbours in common count as bonded only if they share a filled orbital near the gap. Formation energies have the Fermi level at the method's own valence edge, and exchange atoms with fcc Cu. They leave out what the glass itself gained, where undoing the defect shows a gain. If the Cu held all the change, its formal valence would be the charge. An atom's spin or share is that in its Voronoi cell. Where a state lists contacts between the film's cations, two that have an N or O neighbour in common appear only if they share a filled orbital near the gap. A real bond can be missing from that list.", "charges_tried": ["+3", "+2", "+1", "0", "−1"], "site": "4 of 6", "place_angstrom": [10.95, 1.64, 3.52], "the_host_cells_atoms_by_number_of_bonds_in_r2scan": {"La": {"7": 9, "8": 11}, "O": {"2": 6, "3": 37, "4": 27}, "Si": {"4": 20}}, "structure_before_relaxing_made_from_the_r2scan_host": {"lattice_angstrom": [[11.594, 0.433, 0.045], [0.423, 11.785, 0.27], [0.039, 0.266, 11.547]], "positions_angstrom": {"La1": [11.69, 1.93, 10.13], "La2": [5.4, 6.69, 3.81], "La3": [5.54, 3.78, 9.03], "La4": [1.68, 7.11, 2.46], "La5": [2.42, 5.55, 10.55], "La6": [10.77, 10.12, 4.49], "La7": [8.14, 5.8, 6.64], "La8": [7.86, 1.91, 0.59], "La9": [6.94, 9.87, 1.71], "La10": [2.31, 8.51, 5.87], "La11": [8.22, 9.17, 9.61], "La12": [11.23, 7.42, 8.13], "La13": [4.3, 11.31, -0.35], "La14": [8.88, 5.69, 10.52], "La15": [5.72, 9.76, 6.34], "La16": [11.24, 1.86, 6.17], "La17": [9.52, 6.13, 2.95], "La18": [7.69, 0.69, 6.08], "La19": [2.5, 3.75, 3.77], "La20": [3.79, 1.37, 6.9], "O21": [11.83, 5.57, 4.06], "O22": [1.17, 5.06, 8.59], "O23": [5.04, 6.18, 0.65], "O24": [7.42, 1.89, 9.53], "O25": [5.51, 12.78, 9.32], "O26": [6.96, 2.61, 4.5], "O27": [6.04, 2.8, 6.89], "O28": [5.96, 5.86, 8.06], "O29": [0.39, 9.15, 11.38], "O30": [3.55, 8.46, 3.29], "O31": [6.94, 7.68, 5.48], "O32": [5.33, 1.5, 0.43], "O33": [8.02, 8.3, 3.1], "O34": [1.81, 0.94, 11.66], "O35": [9.4, 1.95, 4.73], "O36": [0.67, 3.67, 10.91], "O37": [2.05, 1.39, 5.09], "O38": [5.17, 3.83, 1.8], "O39": [0.91, 8.43, 4.11], "O40": [6.08, 4.99, 5.26], "O41": [8.93, 7.01, 8.53], "O42": [1.37, 4.0, 6.07], "O43": [10.89, 7.77, 1.8], "O44": [10.59, 5.49, 6.58], "O45": [0.71, 11.15, 8.43], "O46": [10.34, 11.55, 6.72], "O47": [8.82, 4.54, 4.57], "O48": [3.11, 2.29, 1.72], "O49": [8.54, 3.02, 2.39], "O50": [0.53, 2.5, 1.81], "O51": [6.31, 8.57, 8.31], "O52": [4.29, 7.69, 7.0], "O53": [1.46, 4.9, 1.29], "O54": [5.73, 9.53, 3.85], "O55": [9.49, 2.04, 7.83], "O56": [4.49, 10.74, 1.95], "O57": [4.0, 3.8, 10.99], "O58": [3.32, 5.77, 3.69], "O59": [3.26, 3.56, 8.01], "O60": [9.45, 9.68, 0.51], "O61": [6.91, 4.52, 11.41], "O62": [11.02, 10.83, 2.35], "O63": [8.01, 4.22, 8.55], "O64": [0.96, 11.17, 5.2], "O65": [8.16, 10.04, 5.28], "O66": [7.0, 11.34, 10.95], "O67": [2.44, 0.51, 9.03], "O68": [9.53, 3.19, 10.31], "O69": [7.12, 7.39, 10.9], "O70": [3.52, 10.73, 4.56], "O71": [10.12, 7.74, 10.82], "O72": [5.87, 11.94, 6.24], "O73": [5.31, 8.88, 0.04], "O74": [7.66, 11.35, 8.43], "O75": [1.63, 0.33, 2.7], "O76": [1.45, 7.59, 9.46], "O77": [4.32, 2.97, 4.97], "O78": [2.56, 7.76, 11.76], "O79": [3.18, 10.48, 7.41], "O80": [0.26, 9.03, 6.87], "O81": [9.88, 0.77, 11.46], "O82": [1.09, 6.57, 6.18], "O83": [2.54, 9.91, 10.04], "O84": [10.27, 9.83, 8.85], "O85": [8.49, 11.58, 1.96], "O86": [7.05, 5.7, 2.22], "O87": [4.61, 7.21, 9.77], "O88": [10.37, 4.9, 1.03], "O89": [0.79, 2.45, 7.99], "O90": [9.53, 7.72, 5.08], "Si91": [0.27, 3.86, 0.87], "Si92": [10.62, 8.49, 0.39], "Si93": [7.01, 12.23, 9.6], "Si94": [9.93, 11.14, 1.26], "Si95": [1.67, 3.8, 7.73], "Si96": [8.14, 8.49, 4.73], "Si97": [11.13, 10.62, 7.77], "Si98": [1.75, 8.6, 10.66], "Si99": [2.35, 10.9, 8.71], "Si100": [4.25, 9.9, 3.3], "Si101": [8.48, 3.08, 3.99], "Si102": [5.8, 3.42, 5.39], "Si103": [5.27, 7.3, 8.23], "Si104": [6.13, 5.0, 1.11], "Si105": [5.52, 7.63, 11.11], "Si106": [1.83, 0.02, 4.26], "Si107": [8.7, 2.83, 8.96], "Si108": [11.91, 5.7, 5.68], "Si109": [1.73, 1.4, 1.53], "Si110": [4.41, 2.76, 0.8], "Cu111": [10.95, 1.64, 3.52]}}, "gap_in_hse06_ev": 5.71, "gap_in_r2scan_ev": 4.49, "levels": [{"charges": "+3/+2", "above_valence_edge_in_hse06_ev": 0.68, "below_conduction_edge_in_hse06_ev": 5.04, "above_valence_edge_in_r2scan_ev": -0.17, "notes_on_hse06": ["Here a carrier lies mainly on the film's atoms beyond the defect's first neighbours at charge +3, in a trap that the film has anyway or that the defect made."]}, {"charges": "+2/+1", "above_valence_edge_in_hse06_ev": 1.86, "below_conduction_edge_in_hse06_ev": 3.86, "above_valence_edge_in_r2scan_ev": 0.93}, {"charges": "+1/0", "above_valence_edge_in_hse06_ev": 4.79, "below_conduction_edge_in_hse06_ev": 0.93, "above_valence_edge_in_r2scan_ev": 3.97}, {"charges": "0/−1", "above_valence_edge_in_hse06_ev": 4.33, "below_conduction_edge_in_hse06_ev": 1.38, "above_valence_edge_in_r2scan_ev": 3.38}, {"charges": "+1/−1", "above_valence_edge_in_hse06_ev": 4.56, "below_conduction_edge_in_hse06_ev": 1.15, "above_valence_edge_in_r2scan_ev": 3.67}], "vertical_levels": [{"from_charge": "+2", "to_charge": "+1", "above_valence_edge_in_hse06_ev": 3.63, "below_conduction_edge_in_hse06_ev": 2.08}, {"from_charge": "+1", "to_charge": "+2", "above_valence_edge_in_hse06_ev": -0.09, "below_conduction_edge_in_hse06_ev": 5.8, "notes_on_hse06": ["Here it lies within the valence band."]}, {"from_charge": "0", "to_charge": "+1", "above_valence_edge_in_hse06_ev": 2.51, "below_conduction_edge_in_hse06_ev": 3.21}, {"from_charge": "0", "to_charge": "−1", "above_valence_edge_in_hse06_ev": 5.45, "below_conduction_edge_in_hse06_ev": 0.26}, {"from_charge": "−1", "to_charge": "0", "above_valence_edge_in_hse06_ev": 3.06, "below_conduction_edge_in_hse06_ev": 2.65}], "u_by_charge_in_hse06_ev": {"+1": 2.93, "0": -0.46}, "states_in_hse06": [{"charge": "+3", "unpaired_electrons": 0, "carriers": "some trapped elsewhere in the film", "lowest_of_the_charges_tried_at_fermi_levels": "below 0.68 eV", "formation_energy_in_r2scan_ev": -1.89, "correction_included_in_hse06_ev": 1.47, "bonds_of_the_added_Cu": "O at 1.90, O at 1.93 Å", "new_bonds_between_anions": ["O30–O39 at 1.44 Å"], "trapped_pairs": [{"what": "two holes, in a new bond", "mainly_on": [{"atom": "O30", "from_the_added_atom_angstrom": 4.8, "bonds": "O at 1.44, Si at 1.70, La at 2.54 Å"}, {"atom": "O39", "from_the_added_atom_angstrom": 4.5, "bonds": "O at 1.44, La at 2.43, La at 2.48, La at 2.51 Å"}]}], "other_minima": [{"uncorrected_energy_over_this_in_hse06_ev": 0.14, "unpaired_electrons": 2}, {"uncorrected_energy_over_this_in_hse06_ev": 1.1, "unpaired_electrons": 0, "carriers": "on or beside the defect"}], "unpaired_electrons_tried_in_either_method": [0, 2], "starts": {"HSE06": 4, "r²SCAN": 22}, "largest_force_ev_per_angstrom": 0.024, "relaxed_positions_of_atoms_that_moved_over_0.15_angstrom": {"La2": [5.56, 6.51, 3.92], "La4": [1.72, 6.94, 2.38], "La6": [10.94, 9.92, 4.63], "La10": [2.55, 8.26, 6.2], "La15": [5.75, 9.59, 6.5], "La16": [11.24, 1.86, 6.36], "La18": [7.61, 0.53, 5.96], "O22": [1.4, 5.22, 8.42], "O23": [5.07, 6.27, 0.85], "O27": [6.03, 2.58, 6.89], "O28": [6.16, 5.8, 8.33], "O30": [2.48, 9.32, 2.85], "O31": [7.05, 7.64, 5.61], "O33": [7.54, 8.22, 3.15], "O35": [9.44, 2.07, 4.82], "O36": [0.58, 3.85, 10.75], "O37": [1.94, 1.53, 5.16], "O39": [1.68, 8.81, 3.94], "O40": [6.08, 4.9, 5.49], "O41": [9.05, 6.97, 8.62], "O42": [1.46, 4.17, 6.01], "O43": [10.94, 7.92, 2.03], "O49": [8.69, 2.97, 2.48], "O50": [0.42, 2.49, 1.57], "O51": [6.39, 8.51, 8.46], "O52": [4.39, 7.48, 7.24], "O54": [4.55, 8.74, 4.43], "O55": [9.82, 1.93, 8.26], "O56": [4.79, 10.55, 2.36], "O59": [3.37, 3.52, 7.88], "O60": [9.49, 9.75, 0.72], "O62": [10.77, 11.15, 2.66], "O63": [8.07, 4.04, 8.46], "O64": [0.77, 11.38, 5.1], "O65": [8.06, 10.05, 5.14], "O66": [7.0, 11.19, 10.88], "O68": [9.41, 3.27, 10.5], "O69": [7.11, 7.62, 11.13], "O70": [3.4, 10.97, 4.7], "O71": [10.01, 7.79, 11.08], "O72": [5.85, 11.76, 6.23], "O73": [5.09, 8.96, 0.14], "O75": [1.61, 0.51, 2.7], "O79": [3.18, 10.23, 7.52], "O82": [0.88, 6.75, 5.84], "O84": [10.38, 9.7, 8.81], "O85": [8.31, 11.66, 1.9], "O86": [7.12, 5.54, 2.25], "O87": [4.66, 7.17, 9.94], "O89": [0.89, 2.57, 7.98], "O90": [9.57, 7.89, 4.77], "Si92": [10.62, 8.54, 0.57], "Si94": [9.81, 11.27, 1.35], "Si95": [1.8, 3.87, 7.64], "Si100": [3.91, 9.94, 3.53], "Si103": [5.41, 7.21, 8.46], "Si105": [5.48, 7.72, 11.28], "Si106": [1.71, 0.2, 4.28], "Si107": [8.76, 2.75, 9.11], "Cu111": [10.0, 0.97, 3.34]}}, {"charge": "+2", "unpaired_electrons": 1, "carriers": "on or beside the defect", "lowest_of_the_charges_tried_at_fermi_levels": "above 0.68 eV and below 1.86 eV", "formation_energy_in_r2scan_ev": -2.06, "correction_included_in_hse06_ev": 0.82, "bonds_of_the_added_Cu": "O at 1.93, O at 1.97, O at 1.99, O at 2.01 Å", "atoms_with_most_spin": [{"atom": "Cu111", "spin": 0.73}], "other_minima": [{"uncorrected_energy_over_this_in_hse06_ev": 0.27, "unpaired_electrons": 1}, {"uncorrected_energy_over_this_in_hse06_ev": 1.05, "unpaired_electrons": 1, "carriers": "some trapped elsewhere in the film"}], "unpaired_electrons_tried_in_either_method": [1], "starts": {"HSE06": 3, "r²SCAN": 15}, "largest_force_ev_per_angstrom": 0.043, "relaxed_positions_of_atoms_that_moved_over_0.15_angstrom": {"La1": [11.58, 2.04, 10.23], "La2": [5.47, 6.43, 3.73], "La6": [10.81, 9.83, 4.51], "La8": [7.73, 2.06, 0.62], "La9": [6.75, 9.96, 1.75], "La10": [2.41, 8.31, 5.92], "La15": [5.59, 9.62, 6.29], "La16": [11.3, 1.86, 6.49], "La18": [7.62, 0.49, 6.05], "O22": [1.36, 5.15, 8.53], "O27": [6.09, 2.62, 6.83], "O28": [6.11, 5.88, 8.12], "O29": [0.35, 9.22, 11.52], "O30": [3.82, 8.32, 3.61], "O33": [7.79, 8.28, 3.05], "O35": [9.5, 2.08, 4.97], "O36": [0.57, 3.81, 10.86], "O37": [1.96, 1.14, 5.45], "O38": [5.32, 3.81, 1.67], "O39": [1.11, 8.56, 4.04], "O43": [10.91, 7.99, 2.04], "O47": [8.74, 4.59, 4.43], "O48": [3.02, 2.68, 1.48], "O49": [8.97, 2.5, 2.6], "O50": [0.43, 2.55, 1.71], "O52": [4.31, 7.56, 7.09], "O53": [1.31, 5.04, 1.24], "O54": [5.65, 10.07, 3.87], "O55": [9.8, 1.94, 8.3], "O56": [4.12, 10.51, 1.88], "O57": [4.12, 3.95, 10.85], "O58": [3.34, 5.61, 3.61], "O59": [3.37, 3.53, 7.88], "O60": [9.45, 9.81, 0.73], "O61": [6.91, 4.58, 11.24], "O62": [10.71, 11.32, 2.6], "O63": [8.11, 4.11, 8.41], "O64": [0.51, 11.65, 4.61], "O67": [2.51, 0.39, 8.95], "O68": [9.42, 3.33, 10.49], "O70": [3.1, 10.62, 4.49], "O71": [9.98, 7.85, 11.08], "O72": [5.87, 11.76, 6.38], "O74": [7.79, 11.43, 8.49], "O75": [2.0, 0.93, 2.88], "O76": [1.31, 7.59, 9.6], "O77": [4.35, 2.81, 4.9], "O79": [3.13, 10.24, 7.42], "O81": [9.73, 0.91, 11.52], "O85": [8.23, 11.73, 1.91], "O86": [7.23, 5.55, 2.08], "O89": [0.9, 2.51, 8.16], "O90": [9.44, 7.71, 4.95], "Si92": [10.59, 8.61, 0.58], "Si94": [9.71, 11.33, 1.33], "Si102": [5.82, 3.27, 5.36], "Si104": [6.2, 5.03, 0.98], "Si106": [1.68, 0.13, 4.23], "Si107": [8.75, 2.82, 9.11], "Si109": [1.77, 1.62, 1.45], "Si110": [4.42, 2.87, 0.65], "Cu111": [10.27, 1.18, 3.34]}}, {"charge": "+1", "unpaired_electrons": 0, "carriers": "on or beside the defect", "lowest_of_the_charges_tried_at_fermi_levels": "above 1.86 eV and below 4.56 eV", "formation_energy_in_r2scan_ev": -1.13, "correction_included_in_hse06_ev": 0.29, "bonds_of_the_added_Cu": "O at 1.89, O at 1.89 Å", "unpaired_electrons_tried_in_either_method": [0, 2], "starts": {"HSE06": 1, "r²SCAN": 17}, "largest_force_ev_per_angstrom": 0.03, "relaxed_positions_of_atoms_that_moved_over_0.15_angstrom": {"La6": [10.81, 9.93, 4.6], "O30": [3.66, 8.37, 3.38], "O35": [9.52, 2.05, 4.65], "O60": [9.49, 9.73, 0.65], "O62": [10.87, 11.16, 2.53], "O71": [10.04, 7.78, 10.96], "Cu111": [10.09, 0.96, 3.22]}}, {"charge": "0", "unpaired_electrons": 1, "carriers": "on or beside the defect", "formation_energy_in_r2scan_ev": 2.84, "bonds_of_the_added_Cu": "O at 2.06, O at 2.08, La at 3.18, La at 3.45 Å", "atoms_with_most_spin": [{"atom": "Cu111", "spin": 0.47}, {"atom": "La16", "spin": 0.14, "from_the_added_atom_angstrom": 3.2, "bonds": "O at 2.34, O at 2.44, O at 2.48, O at 2.51, O at 2.53, O at 2.64, O at 2.97, O at 3.13, Cu at 3.18 Å"}], "unpaired_electrons_tried_in_either_method": [1], "starts": {"HSE06": 1, "r²SCAN": 18}, "largest_force_ev_per_angstrom": 0.017, "relaxed_positions_of_atoms_that_moved_over_0.15_angstrom": {"La2": [5.39, 6.43, 3.79], "La8": [7.91, 2.02, 0.73], "La15": [5.61, 9.64, 6.26], "La18": [7.6, 0.53, 6.05], "La19": [2.4, 3.59, 3.83], "O22": [1.34, 5.13, 8.53], "O26": [6.84, 2.64, 4.38], "O30": [3.76, 8.32, 3.48], "O35": [9.13, 2.21, 5.33], "O36": [0.59, 3.84, 10.74], "O37": [2.1, 1.28, 5.22], "O40": [5.98, 4.92, 5.4], "O47": [8.62, 4.7, 4.55], "O49": [8.88, 2.79, 2.71], "O50": [0.48, 2.44, 1.5], "O54": [5.76, 9.87, 3.81], "O55": [9.87, 1.98, 8.31], "O56": [4.27, 10.59, 1.88], "O58": [3.29, 5.61, 3.65], "O62": [10.93, 10.93, 2.48], "O63": [8.12, 4.12, 8.5], "O64": [0.81, 11.26, 5.1], "O67": [2.52, 0.4, 8.96], "O68": [9.47, 3.3, 10.53], "O70": [3.35, 10.65, 4.5], "O72": [5.8, 11.79, 6.34], "O75": [1.67, 0.52, 2.72], "O79": [3.12, 10.3, 7.42], "O89": [0.95, 2.47, 8.01], "Si91": [0.23, 3.93, 0.73], "Si101": [8.42, 3.14, 4.21], "Si107": [8.8, 2.81, 9.13], "Cu111": [10.87, 2.73, 3.23]}}, {"charge": "−1", "unpaired_electrons": 0, "carriers": "on or beside the defect", "lowest_of_the_charges_tried_at_fermi_levels": "above 4.56 eV", "formation_energy_in_r2scan_ev": 6.22, "correction_included_in_hse06_ev": -0.02, "bonds_of_the_added_Cu": "O at 2.38, La at 2.94, La at 3.07, La at 3.52 Å", "unpaired_electrons_tried_in_either_method": [0], "starts": {"HSE06": 1, "r²SCAN": 18}, "largest_force_ev_per_angstrom": 0.011, "relaxed_positions_of_atoms_that_moved_over_0.15_angstrom": {"La1": [11.67, 2.09, 10.09], "La2": [5.39, 6.46, 3.81], "La8": [7.9, 2.0, 0.7], "La18": [7.62, 0.56, 6.03], "La19": [2.42, 3.6, 3.8], "O21": [11.88, 5.85, 4.07], "O22": [1.46, 5.19, 8.5], "O26": [6.84, 2.64, 4.39], "O30": [3.74, 8.34, 3.45], "O34": [1.91, 0.85, 11.52], "O35": [9.15, 2.14, 5.2], "O36": [0.5, 4.03, 10.64], "O40": [5.99, 4.93, 5.41], "O47": [8.62, 4.68, 4.58], "O48": [3.02, 2.37, 1.58], "O49": [8.74, 2.89, 2.6], "O50": [0.37, 2.32, 1.17], "O54": [5.76, 9.82, 3.81], "O55": [9.88, 2.03, 8.27], "O56": [4.33, 10.59, 1.86], "O59": [3.43, 3.56, 7.89], "O64": [0.84, 11.27, 5.09], "O67": [2.53, 0.43, 8.94], "O68": [9.46, 3.29, 10.52], "O70": [3.36, 10.68, 4.46], "O72": [5.82, 11.81, 6.29], "O75": [1.63, 0.48, 2.64], "O79": [3.13, 10.32, 7.42], "O89": [0.98, 2.54, 7.99], "Si91": [0.18, 3.92, 0.68], "Si95": [1.85, 3.88, 7.68], "Si101": [8.42, 3.14, 4.14], "Si107": [8.8, 2.82, 9.11], "Si109": [1.71, 1.38, 1.34], "Cu111": [11.17, 2.98, 3.44]}}]}